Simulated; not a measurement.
{"formula": "Ni2O(PO4)", "space_group": "I4_1/amd", "property": "relaxed structure and formation energy", "method": {"name": "r²SCAN", "program": "dft", "known_error": "On oxides and halides in our tests, it missed measured formation enthalpies by 0.07 eV per atom and volumes by 1% on average. Its competing phases and elements may have used any of our builds. Put on one zero, their energies agreed within 0.13 meV per atom in nine of ten, but about one magnetic run in fifty ended in another state."}, "notes": ["A learned potential took the relaxation's first steps, and DFT finished it. No distortion of lower symmetry was looked for, except any that an order of spins or orbitals brings, so the crystal may be unstable against one.", "The hull is built from a list of measured and predicted phases of these elements, in the same method. Most of those were relaxed by a learned potential and then loosely by DFT, which in a few left the potential's cell as it was.", "In our tests the cohesive energies of 22 transition metals missed by 0.4 eV per atom on average, and a compound carries its elements' errors in proportion.", "A label such as O1 counts that element's sites, in the structure's order.", "Our list of phases has no other structure of this formula, so none was compared.", "The relaxed crystal is itself among the listed phases, one from the Materials Project.", "Without a U, r²SCAN can turn an insulating oxide or halide with moments into a metal.", "r²SCAN can give a metal moments that are too large, or that the real one lacks, and can choose the wrong order."], "caution": "Some of these results are doubtful; see the notes after them.", "structure": {"origin_choice": 2, "cell": {"a": 5.288, "c": 11.772}, "sites": [["Ni", "8c", 0, 0, 0], ["P", "4b", 0, 0.25, 0.375], ["O", "4a", 0, 0.75, 0.125], ["O", "16h", 0, 0.0051, 0.3054]], "relaxed_in": "r²SCAN", "before_relaxation": {"source": "a calculated one from the Materials Project", "space_group": "I4_1/amd", "origin_choice": 2, "cell": {"a": 5.369, "c": 12.044}, "sites": [["Ni", "8c", 0, 0, 0], ["P", "4b", 0, 0.25, 0.375], ["O", "4a", 0, 0.75, 0.125], ["O", "16h", 0, 0.0069, 0.306]]}}, "values": {"formation_energy_eV_per_atom": -1.711, "energy_above_hull_meV_per_atom": 0, "cohesive_energy_eV_per_atom": 5.07, "band_gap_eV": 0.0, "states_at_fermi_level_per_eV_per_atom": 0.09, "unenhanced_sommerfeld_coefficient_mJ_per_K2_per_mol_of_atoms": 0.21, "density_g_per_cm3": 4.61, "volume_Å3_per_atom": 10.29, "magnetic_order": "antiferromagnetic", "kind_of_order_is_decided_in_this_method": false, "net_moment_μB_per_formula_unit": 0.0, "dimensions_of_bonding": 3, "is_polar": false, "nearest_neighbours_Å": {"P–O": 1.53, "Ni–O": 1.98}, "neighbours": {"Ni": "6 O (2 at 1.98 and 4 at 2.00 Å) [NiO₆ octahedron, angles 78 to 102°]", "P": "4 O at 1.53 Å", "O1": "4 Ni at 1.98 Å", "O2": "1 P at 1.53 Å and 2 Ni at 2.00 Å"}, "shortest_distances_of_other_pairs_Å": {"Ni–Ni": 2.64}, "lowest_mixture_of_other_formulas": [{"formula": "Ni3(PO4)2", "space_group": "P2_1/c", "share_of_atoms": 0.812, "formation_energy_eV_per_atom": -1.893, "structure_is_from": "the Materials Project"}, {"formula": "Ni2O3", "space_group": "R-3c", "share_of_atoms": 0.156, "formation_energy_eV_per_atom": -1.069, "structure_is_by_analogy": true}, {"formula": "O2", "space_group": "C2/m", "share_of_atoms": 0.031, "formation_energy_eV_per_atom": -0.028, "structure_is_from": "the Materials Project"}], "energy_above_that_mixture_meV_per_atom": -5}, "notes_on_the_results": {"notes": ["The states at the Fermi level are averaged over about 0.1 eV. Its bands overlap so little that this average may be what gives it most of them, so they and the Sommerfeld coefficient are only rough.", "In r²SCAN+U the crystal comes out ferromagnetic instead.", "Through its 6 O, Ni shares faces with 2 Ni, and corners with 4 Ni (Ni–O–Ni 124°) and 4 P. Through its 4 O, P shares corners with 8 Ni.", "The formation energy is relative to ferromagnetic fcc Ni, black P (measured enthalpies usually start from red P or else from white P, which lies higher) and O₂ molecules.", "The magnetic order is undecided, since the lowest states are too close to rank with confidence.", "It has no gap, as the valence and conduction bands overlap, by at least 0.10 eV."]}, "run_times": {"relaxation_and_ground_state": ["r²SCAN single point, 5 runs (16 atoms): from 5 s (75 k-points, spin-polarised) to 18 s (147 k-points, spin-polarised, light settings) on 4 vCPUs, summing to 67 s.", "r²SCAN single point, 11 runs (spin-polarised): from 8 s (32 atoms, 64 k-points, light settings) to 60 s (32 atoms, 300 k-points) on 16 vCPUs, summing to 4.0 min.", "r²SCAN relaxation (16 atoms, 245 k-points, spin-polarised, 6 steps): 43 s on 4 vCPUs (Intel Xeon 6975P-C).", "r²SCAN relaxation, 2 runs (spin-polarised): 34 s (16 atoms, 245 k-points, 8 steps) and 73 s (32 atoms, 64 k-points, 9 steps) on 16 vCPUs (Intel Xeon).", "r²SCAN single point with band energies (16 atoms, 600 k-points, bands at 447 k-points, spin-polarised): 54 s on 16 vCPUs (Intel Xeon 6975P-C).", "r²SCAN single point with band energies, 2 runs (16 atoms, 600 k-points, spin-polarised): 50 s (bands at 58 k-points) and 2.0 min (bands at 15 k-points) on 4 vCPUs.", "Together these used 2.1 vCPU-hours."]}}